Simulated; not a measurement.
{"formula": "MgGaAlO4", "space_group": "P4_122", "property": "band gap under pressure", "method": {"name": "r²SCAN, from cells of slightly less and more volume with the shape and atoms relaxed, at 0 K", "program": "dft", "known_error": "In our tests of r²SCAN on nine mostly stiff crystals without moments, the gap's dE/d ln V was on average 1.0 eV from the measured one and its dE/dP 7 meV per GPa, though a soft crystal's error per GPa can be many times that."}, "notes": ["The remaining notes are on the crystal's structure and ground state.", "The gap in r²SCAN is typically 20 to 30% too narrow, by our tests."], "values": {"gap_slope_with_pressure_meV_per_GPa": 43.1, "gap_slope_with_log_volume_eV": -8.86, "least_direct_gap_slope_with_log_volume_eV": -8.86, "hydrostatic_bulk_modulus_GPa": 206}, "structure": {"cell": {"a": 5.769, "c": 8.107}, "sites": [["Mg", "4a", 0, 0.2483, 0], ["Ga", "4c", 0.254, 0.254, 0.375], ["Al", "4b", 0.5, 0.2478, 0], ["O", "8d", 0.0183, 0.2653, 0.7474], ["O", "8d", 0.2648, 0.4854, 0.985]], "relaxed_in": "r²SCAN", "starting_structure": "a calculated one from the Open Quantum Materials Database"}, "ground_state": {"method": "r²SCAN", "program": "dft", "energy_above_hull_meV_per_atom": 0, "band_gap_eV": 4.5, "magnetic_order": "none"}, "notes_on_the_results": {"notes": ["With 2% less and more volume (steps of 0.02 in ln V), and the shape and atoms relaxed, the pressure changes by +4.28 and −3.94 GPa, which is a bulk modulus of 206 GPa. Each 1% of volume changes a by 0.33% and c by 0.34%.", "The r²SCAN gap changes by +178 meV when squeezed and by −176 meV when stretched, so dE/d ln V is −8.86 eV and dE/dP is 43.1 meV per GPa.", "The gap stays direct, so the least direct gap has nearly the same slope."]}, "run_times": {"this_property": ["r²SCAN relaxation in a fixed cell, 5 runs (28 atoms, 150 k-points): from 13 s (2 steps) to 29 s (4 steps) on 16 vCPUs (AMD EPYC), summing to 1.7 min.", "r²SCAN single point with band energies, 3 runs (28 atoms, 36 k-points, bands at 15 k-points): 17 to 21 s each on 4 vCPUs (AMD EPYC), summing to 58 s.", "Together these used 31 vCPU-minutes."]}}